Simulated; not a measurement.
{"formula": "Ho2OSeF2", "space_group": "P6_3/m", "property": "Raman spectrum", "method": {"name": "harmonic modes at Γ, from force constants, Born charges and Raman tensors by perturbation theory in r²SCAN, with Placzek's formula for a powder's areas at 532 nm and 300 K, off resonance", "program": "Our DFT code, with our own scripts for the modes, their symmetries and their areas", "known_error": "In our tests on 40 insulators, half of 110 measured Raman lines were met within 1.4%, and nine in ten within 7%."}, "notes": ["Strongest means of largest area. Widths aren't calculated, and a narrow line may stand taller.", "Only a few kinds of bond are examined in naming a mode's motion, so it may also stretch others.", "Our tests of these vibrations against measurement had no crystal with a partly filled 4f shell in the core.", "The remaining notes are on the crystal's structure and ground state.", "Ho is calculated as trivalent, with its 4f electrons held in the core, so their moment and levels are left out. Its PAW file is pslibrary's, regenerated with an added f projector that was set by agreement with VASP.", "The gap in r²SCAN is usually too narrow, but the 4f levels that are left out, above all Pr's and Tb's, can really lie inside a wide gap, and make the real one narrower still."], "caution": "Some of these results are doubtful; see the notes after them.", "structure": {"cell": {"a": 13.227, "c": 3.692}, "sites": [["Ho", "6h", 0.0553, 0.2886, 0.25], ["Ho", "6h", 0.1165, 0.6028, 0.25], ["O", "6h", 0.4265, 0.0143, 0.25], ["Se", "6h", 0.4872, 0.2809, 0.25], ["F", "6h", 0.0662, 0.752, 0.25], ["F", "6h", 0.207, 0.1057, 0.25]], "relaxed_in": "r²SCAN", "starting_structure": "a calculated one from the Materials Project"}, "values": {"lines_allowed_by_symmetry": 30, "strongest_line_cm-1": null, "strongest_line_percent_of_area": null, "strongest_line_efficiency_1e-9_per_cm_per_sr": null, "total_efficiency_1e-9_per_cm_per_sr": null, "lines": [{"frequency_cm-1": 71, "symmetry": "E1g", "area_percent_of_strongest": null, "kinetic_energy_and_motion": "Ho 79%"}, {"frequency_cm-1": 72, "symmetry": "E2g", "area_percent_of_strongest": null, "kinetic_energy_and_motion": "Ho 72%, Se 19%"}, {"frequency_cm-1": 74, "symmetry": "Ag", "area_percent_of_strongest": null, "kinetic_energy_and_motion": "Ho 89%"}, {"frequency_cm-1": 107, "symmetry": "E2g", "area_percent_of_strongest": null, "kinetic_energy_and_motion": "Ho 84%"}, {"frequency_cm-1": 108, "symmetry": "Ag", "area_percent_of_strongest": null, "kinetic_energy_and_motion": "Ho 70%, F 16%"}, {"frequency_cm-1": 109, "symmetry": "E1g", "area_percent_of_strongest": null, "kinetic_energy_and_motion": "Ho 73%, Se 26%"}, {"frequency_cm-1": 118, "symmetry": "Ag", "area_percent_of_strongest": null, "kinetic_energy_and_motion": "Ho 85%"}, {"frequency_cm-1": 128, "symmetry": "E1g", "area_percent_of_strongest": null, "kinetic_energy_and_motion": "Se 62%, Ho 38%"}, {"frequency_cm-1": 133, "symmetry": "E2g", "area_percent_of_strongest": null, "kinetic_energy_and_motion": "Se 64%, Ho 35%"}, {"frequency_cm-1": 149, "symmetry": "E2g", "area_percent_of_strongest": null, "kinetic_energy_and_motion": "Ho 60%, Se 34%"}, {"frequency_cm-1": 164, "symmetry": "Ag", "area_percent_of_strongest": null, "kinetic_energy_and_motion": "Se 82%, Ho 15%"}, {"frequency_cm-1": 169, "symmetry": "Ag", "area_percent_of_strongest": null, "kinetic_energy_and_motion": "Se 69%, Ho 25%"}, {"frequency_cm-1": 178, "symmetry": "E2g", "area_percent_of_strongest": null, "kinetic_energy_and_motion": "Ho 72%, Se 22%"}, {"frequency_cm-1": 179, "symmetry": "Ag", "area_percent_of_strongest": null, "kinetic_energy_and_motion": "Ho 87%"}, {"frequency_cm-1": 192, "symmetry": "E2g", "area_percent_of_strongest": null, "kinetic_energy_and_motion": "Ho 48%, Se 31%, F 20%"}, {"frequency_cm-1": 227, "symmetry": "E2g", "area_percent_of_strongest": null, "kinetic_energy_and_motion": "F 84%"}, {"frequency_cm-1": 232, "symmetry": "E1g", "area_percent_of_strongest": null, "kinetic_energy_and_motion": "F 90%; stretches Ho–F"}, {"frequency_cm-1": 244, "symmetry": "Ag", "area_percent_of_strongest": null, "kinetic_energy_and_motion": "F 89%; stretches Ho–F"}, {"frequency_cm-1": 274, "symmetry": "E2g", "area_percent_of_strongest": null, "kinetic_energy_and_motion": "F 78%; stretches Ho–F"}, {"frequency_cm-1": 314, "symmetry": "Ag", "area_percent_of_strongest": null, "kinetic_energy_and_motion": "F 89%"}, {"frequency_cm-1": 335, "symmetry": "Ag", "area_percent_of_strongest": null, "kinetic_energy_and_motion": "F 98%; stretches Ho–F"}, {"frequency_cm-1": 339, "symmetry": "E2g", "area_percent_of_strongest": null, "kinetic_energy_and_motion": "F 88%; stretches Ho–F"}, {"frequency_cm-1": 356, "symmetry": "E1g", "area_percent_of_strongest": null, "kinetic_energy_and_motion": "F 91%; stretches Ho–F"}, {"frequency_cm-1": 360, "symmetry": "Ag", "area_percent_of_strongest": null, "kinetic_energy_and_motion": "F 84%; stretches Ho–F"}, {"frequency_cm-1": 397, "symmetry": "E2g", "area_percent_of_strongest": null, "kinetic_energy_and_motion": "F 79%, O 21%; stretches Ho–F"}, {"frequency_cm-1": 428, "symmetry": "Ag", "area_percent_of_strongest": null, "kinetic_energy_and_motion": "O 88%; stretches Ho–O"}, {"frequency_cm-1": 437, "symmetry": "E2g", "area_percent_of_strongest": null, "kinetic_energy_and_motion": "O 77%, F 21%; stretches Ho–O"}, {"frequency_cm-1": 465, "symmetry": "E1g", "area_percent_of_strongest": null, "kinetic_energy_and_motion": "O 91%; stretches Ho–O"}, {"frequency_cm-1": 512, "symmetry": "E2g", "area_percent_of_strongest": null, "kinetic_energy_and_motion": "O 95%; stretches Ho–O"}, {"frequency_cm-1": 516, "symmetry": "Ag", "area_percent_of_strongest": null, "kinetic_energy_and_motion": "O 96%; stretches Ho–O"}], "optical_modes_by_where_symmetry_allows_them": {"Raman": "12Ag + 6E1g + 12E2g", "infrared": "5Au + 11E1u", "neither Raman nor infrared": "6Bg + 12Bu + 6E2u"}, "mean_electronic_permittivity": 4.42}, "ground_state": {"method": "r²SCAN", "program": "our DFT code", "energy_above_hull_meV_per_atom": 0, "magnetic_order_without_4f_moments": "none"}, "notes_on_the_results": {"notes": ["The program's own bound on the numerical error of the Raman tensors, in r²SCAN, stayed over a quarter of their largest entry on the meshes that were tried. So the lines' areas are unsettled, and nothing that rests on them counts as a value.", "By the unsettled areas, the line of largest area, at 169 cm⁻¹ and of symmetry Ag, has an efficiency of 53.6 × 10⁻⁹ per cm and steradian, and 18% of the area of all the lines. Together, they have 295 × 10⁻⁹ per cm and steradian.", "The line at 108 cm⁻¹ is 99% as strong as the strongest, so a small error could make them change places.", "In the vibration at 169 cm⁻¹, with the largest move of an atom taken as 0.1 Å, the first-order changes of length include +0.01 to +0.03 Å for Ho–O (2.23 to 2.24 Å long), −0.07 to +0.04 Å for Ho–F (2.32 to 2.40 Å long, and changing most at 2.40) and −0.08 to +0.07 Å for Ho–Se (2.99 to 3.01 Å long).", "For the three strongest lines by the unsettled areas, the sites with at least 15% of the kinetic energy are: Se (69%) and Ho1 (16%) in the Ag line at 169 cm⁻¹; Ho1 (65%) in the Ag line at 108 cm⁻¹; Se (82%) in the Ag line at 164 cm⁻¹. An element's sites are numbered in the structure's order.", "The Raman tensors hadn't settled with the k-points and the real-space grids. Our DFT code bounds their error by 30% of the largest entry, and a strength goes as their square.", "A separate calculation of its harmonic spectrum, by frozen waves, found no imaginary mode at its own wavevectors."]}, "run_times": {"this_property": ["Our DFT code, r²SCAN DFPT Γ-point phonons, permittivity and Born charges with their ground state (36 atoms, 24 k-points, 160-point k-mesh for the field's response in a reduced basis): 22 min on 16 vCPUs (AMD EPYC).", "Our DFT code, r²SCAN DFPT Raman tensors and χ⁽²⁾ with their ground state, 2 runs (36 atoms, 160-point k-mesh for the field's response in a reduced basis): 92 min (20 k-points) and 1.8 h (24 k-points) on 32 vCPUs (Intel Xeon).", "Together these used 113 vCPU-hours."]}}